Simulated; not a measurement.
{"formula": "Cu2RuO5", "space_group": "P4mm", "property": "vacancy", "of": {"defect": "Ru vacancy", "charge": 0}, "method": {"name": "r²SCAN+rVV10 supercell, relaxed in a fixed cell", "program": "dft", "known_error": "In 25 pure metals the vacancy's energy was 0.3 eV from the measured one on average and up to 1.1 eV off, and five vacancies other than O's in compounds with a gap were 0.2 to 1.1 eV too low; no alloy or metallic compound was checked, and of magnetic compounds only two oxides, whose O vacancies were 0.3 and 0.9 eV too high."}, "notes": ["Only the neutral defect was calculated, though in a crystal with a gap a charged one may cost less.", "The remaining notes are on the crystal's structure and ground state.", "r²SCAN binds monovalent Cu in oxides too weakly against divalent Cu and the metal, by about 0.1 eV for each Cu atom in our test against measurement. So it makes Cu₂O unstable against CuO and Cu, though the real one is stable.", "Without a U, the gap in r²SCAN+rVV10 of a compound with moments on an open d shell can be several times too narrow.", "r²SCAN+rVV10 can choose the wrong magnetic order, or give one to a crystal that really has none."], "caution": "Some of these results are doubtful; see the notes after them.", "values": {"formation_energy_with_its_atom_put_in_its_element_eV": null, "element_as": null, "change_of_net_moment_muB": null}, "structure": {"cell": {"a": 5.375, "c": 4.867}, "sites": [["Cu", "2c", 0.5, 0, 0], ["Ru", "1a", 0, 0, 0.1896], ["O", "1a", 0, 0, 0.5296], ["O", "4d", 0.2285, 0.2285, 0.0364]], "relaxed_in": "r²SCAN+rVV10", "starting_structure": "a calculated one from the Alexandria database"}, "ground_state": {"method": "r²SCAN+rVV10", "program": "dft", "energy_above_hull_meV_per_atom": 179, "magnetic_order": "antiferromagnetic"}, "notes_on_the_results": {"notes": ["Another defect let the crystal relax to a form that is 14 meV per atom lower, so the crystal is unstable at 0 K, and these numbers are for the undistorted form.", "Its energy isn't settled. The supercell's run with the atom put back didn't finish, so it isn't known how much the crystal itself gains by distorting. Of the 35 atoms over 5.4 Å away, it moves 14 by more than the 0.5 Å that is allowed. The largest such move is O's 2.34 Å, so the supercell may be too small for it, or the crystal unstable. In a supercell of 64 atoms that repeats every 10.7 Å, the calculation gave 6.20 eV for the vacancy, against hcp Ru (space group P6_3/mmc). A lone vacancy's energy in this crystal may be very different, so nothing here counts as a value. A learned potential (PET-OMat) gave DFT its first guess. Nine further starting structures for DFT had a new bond or two between the vacancy's anions, or one anion moved into the empty site. Those that finished gave no clearly lower form.", "The remaining notes are on the crystal's structure and ground state.", "The crystal's relaxation began in space group Cm with 8 atoms in the primitive cell, and ended within 0.03 Å of the higher symmetry of space group P4mm."]}, "run_times": {"this_property": ["The learned potential PET-OMat, relaxations of a supercell with a vacancy (63 atoms, 1 defect position): 2.9 min on 16 vCPUs (AMD EPYC).", "r²SCAN+rVV10 relaxation in a fixed cell, 11 runs (63 atoms, 12 k-points, spin-polarised): from 6.1 min (11 steps) to 30 min (54 steps) on 16 vCPUs (Intel Xeon), summing to 2.6 h.", "r²SCAN+rVV10 single point, 13 runs (spin-polarised): from 9 s (8 atoms, 96 k-points) to 7.0 min (63 atoms, 48 k-points) on 16 vCPUs (Intel Xeon), summing to 38 min.", "r²SCAN+rVV10 relaxation in a fixed cell, with its SCF unconverged, 2 runs (12 k-points, spin-polarised): 20 min (64 atoms) and 57 min (63 atoms, 4 steps) on 16 vCPUs (Intel Xeon).", "r²SCAN+rVV10 relaxation in a fixed cell, unfinished, 2 runs (12 k-points, spin-polarised): 5.0 h (63 atoms) and 5.0 h (64 atoms) on 32 vCPUs (Intel Xeon).", "Together these used 392 vCPU-hours.", "Its runs, timed or not, include those on the perfect crystal, but not any shared ones behind its element's energy."]}}